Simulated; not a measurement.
{"formula": "RbAuUTe3", "space_group": "Cmcm", "property": "magnetic ordering temperature, exchange couplings and magnons", "method": {"name": "r²SCAN+rVV10 fit to collinear orders' energies, with a classical Monte Carlo", "program": "The DFT code and UppASD 6.0.2", "known_error": "Our tests had too few crystals with such spins to give its error."}, "notes": ["These values belong to the calculated collinear order, which may well not be the real one, and another order would have others.", "The couplings are from the energies of collinear orders, with the relaxed crystal held. 12 runs were made, in cells of up to 24 atoms. The k-meshes have 24 to 81 points.", "The Curie–Weiss temperature is much rougher than an ordering temperature, and can have the wrong sign where couplings compete.", "With the same couplings, quantum spins S would have mean-field and Curie–Weiss temperatures (S + 1)/S times as large as these classical ones.", "The remaining notes are on the crystal's structure and ground state.", "A partly filled 5f shell has several states in r²SCAN, and a calculation can end in one that is up to 0.1 eV per atom above the lowest, with another gap and another ranking of the magnetic orders.", "The ground state's moments on uranium are the spins alone, without the orbital moments that spin–orbit coupling brings. The real moments on uranium, and their order, may be quite different, or they may vanish.", "Without spin–orbit coupling, a narrow gap in r²SCAN+rVV10 of a compound of Sb, Te, Hg or Tl can be too wide as well as too narrow.", "With spin–orbit coupling a gap in r²SCAN+rVV10 is usually too narrow, so it needn't be nearer the real one than the gap without.", "r²SCAN+rVV10 can choose the wrong magnetic order, or give one to a crystal that really has none."], "caution": "Some of these results are doubtful; see the notes after them.", "structure": {"cell": {"a": 4.383, "b": 16.024, "c": 11.392}, "sites": [["Rb", "4c", 0, 0.2474, 0.25], ["Au", "4c", 0, 0.538, 0.25], ["U", "4a", 0, 0, 0], ["Te", "4c", 0, 0.9299, 0.25], ["Te", "8f", 0, 0.3678, 0.5498]], "relaxed_in": "r²SCAN+rVV10", "starting_structure": "a calculated one from the Materials Project"}, "values": {"neel_temperature_K": null}, "ground_state": {"method": "r²SCAN+rVV10", "program": "dft", "energy_above_hull_meV_per_atom": 0, "magnetic_order": "antiferromagnetic", "kind_of_order_is_decided_in_this_method": false}, "notes_on_the_results": {"notes": ["The fit is too poor for any of the figures below to be given as a value. Such a misfit comes from couplings of more than two spins, from orbitals that are filled differently in different orders, or from longer couplings than could be fitted.", "They are fitted to E = −Σ J e·e over pairs of unit vectors, so a positive J favours parallel spins. There are 4 couplings, out to 8.3 Å, which take in those of longer bonds. The fit misses the energies by 1.3 meV per spin, where those energies span 21 meV per spin. The spins are U 2.0 μB, by the orders' net moments. Spin–orbit coupling is left out, and the functional describes the f moments of U badly, so what follows may be far from the truth.", "The chief couplings in meV, each with the first atom's number of such neighbours and how their spins lie: U–U −4.95 (2 at 4.38 Å, parallel), +4.86 (2 at 5.70 Å, parallel), +1.05 (4 at 7.19 Å, parallel), −0.71 (4 at 8.31 Å, opposed).", "All of one atom's couplings add up to: U +6.85 meV. In such a sum each counts as positive where it favours this order. In the model, parallel spins lie 2.8 meV per spin above this order, with the structure held.", "Cooled in UppASD, the model ends in a spiral or canted state, 4.4 meV per spin below this order. That gain is 56.1% of the cooled state's energy. In that state the U–U pairs at 4.38 Å that are parallel in this order have a mean cosine of −0.97, and the U–U pairs at 7.19 Å that are parallel in this order have a mean cosine of −0.97.", "In a classical Monte Carlo (UppASD) the cooled state orders at 25 K, against 60 K in mean field. That state isn't the collinear order that was calculated. In one direction its order has next to no stiffness, since its layers or chains are hardly coupled or since couplings cancel, and a lone layer or chain of such spins never quite orders. So the Monte Carlo's figure is only an estimate: the temperature at which the order spreads across the finite sample that was simulated, or across one of its layers. Whether and where the real crystal orders would depend on its anisotropy and on quantum fluctuations, which are left out. The Curie–Weiss temperature is +4.7 K.", "The remaining notes are on the crystal's structure and ground state.", "The magnetic order is undecided, since the lowest states are too close to rank with confidence."]}, "run_times": {"this_property": ["r²SCAN+rVV10 single point, 12 runs (spin-polarised): from 61 s (12 atoms, 81 k-points) to 14 min (24 atoms, 32 k-points) on 16 vCPUs (AMD EPYC), summing to 65 min.", "UppASD, classical Heisenberg Monte Carlo temperature scan with the model's ground state (4 spins and 24 couplings per cell, supercells of some thousands of spins): 32 s on 16 vCPUs (Intel Xeon).", "Together these used 17 vCPU-hours."]}}